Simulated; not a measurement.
{"formula": "SrCa2O3", "space_group": "P-3m1", "property": "point defect", "of": {"defect": "O vacancy", "site": ["O", "1b", 0, 0, 0.5]}, "method": {"name": "DD-RSH-CAM supercell at one k-point, with the atoms held where r²SCAN left them after a search in PBEsol, and corrected for its size", "program": "VASP 6.6.1, with our DFT code for the band gap and the permittivities, and pydefect 0.10.1 for the correction", "known_error": "Seven anion vacancies' levels were 0.2 eV from measured ones on average."}, "notes": ["In our tests on nine oxides of Zn, Cd or main-group metals, DD-RSH-CAM's gap was always wider than the measured one, by 0.7 eV on average. So this gap may be too wide, and levels may lie nearer one edge or both than is given.", "The remaining notes are on the crystal's structure and ground state.", "The gap in r²SCAN is typically 20 to 30% too narrow, by our tests."], "caution": "Some of these results are doubtful; see the notes after them.", "values": {"host_band_gap_eV": 6.66, "stable_charges": [2, 1, 0], "further_charges_may_be_stable": true, "transition_levels": [{"charges": "+2/+1", "above_valence_band_eV": 3.26, "below_conduction_band_eV": 3.4}, {"charges": "+1/0", "above_valence_band_eV": 4.88, "below_conduction_band_eV": 1.77}]}, "structure": {"cell": {"a": 3.474, "c": 8.536}, "sites": [["Sr", "1a", 0, 0, 0], ["Ca", "2d", "1/3", "2/3", 0.3401], ["O", "1b", 0, 0, 0.5], ["O", "2d", "1/3", "2/3", 0.8198]], "relaxed_in": "r²SCAN", "starting_structure": "a calculated one from the Open Quantum Materials Database"}, "ground_state": {"method": "r²SCAN", "program": "our DFT code", "energy_above_hull_meV_per_atom": 25, "magnetic_order": "none"}, "notes_on_the_results": {"notes": ["Charges from +2 to 0 were calculated, in a supercell of 54 atoms whose images lie 10.4 Å apart. There, at one mean-value k-point, away from Γ, VASP relaxed six defect structures with PBEsol, and then, with r²SCAN, the best at each charge that the defect held. A relaxation stops, often at its first step in the second functional, once it is predicted to gain under 4 meV more in the first or 8 meV in the second, and that gain is counted. One that runs out of steps may have up to 50 meV left. The size correction (after Kumagai and Oba) uses a static permittivity of 15.2 to 15.3 by axis. Of two sites it is on the one that is lowest at a charge of +2, by 0.09 eV in PBEsol. Its other charges were started only there, and on another site its levels may differ.", "VASP then ran DD-RSH-CAM on three of the defect's structures and on the perfect cell, with the atoms held. Those are the states that were stable in r²SCAN or might become so, and the hybrid hasn't tested any other charge. The valence-band top is the perfect cell's highest level, moved by r²SCAN's step from its k-point to the true top, and the gap of 6.7 eV is DD-RSH-CAM's by our DFT code. DD-RSH-CAM's share of exact exchange falls from 100% at short range to 28% at long range, which is the inverse of the crystal's electronic permittivity, and is half way between at 0.3 Å.", "As the Fermi level rises through the gap, the defect's charge goes from +2 to +1, then 0. (+2/+1) lies 3.26 eV above the valence-band top and 3.40 eV below the conduction-band bottom. (+1/0) lies 4.88 eV above the valence-band top and 1.77 eV below the conduction-band bottom. No negative state was found to be stable in the gap.", "Counting from the valence-band top, the study from r²SCAN's energies, in HSE06's gap of 5.0 eV, has (+2/+1) at 2.27 eV; (+1/0) at 3.93 eV. That puts (+2/+1) 2.73 eV and (+1/0) 1.08 eV below HSE06's conduction-band bottom.", "At a charge of +2, its 6 nearest Ca (at first 2.43 Å away) move about 0.2 Å outwards. At a charge of +1, with one unpaired electron and 62% of the atoms' spin on six Ca, its 6 nearest Ca (at first 2.43 Å away) move about 0.1 Å outwards. At a charge of 0, its 6 nearest Ca (at first 2.43 Å away) move about 0.05 Å outwards.", "No run was made at a negative charge, since the search stops where PBEsol shows no level of the defect's own for more electrons, so such a state isn't ruled out."]}, "run_times": {"this_property": ["Our DFT code, r²SCAN DFPT permittivity and Born charges with their ground state (6 atoms, 144 k-points, further k-points of its own for the field's response): 25 s on 4 vCPUs (AMD EPYC 7R13).", "Our DFT code, RPA@r²SCAN dielectric matrix at one q-point with its ground state (6 atoms, 9 k-points, 801 empty bands, 150 eV screening cutoff): 5 s on 4 vCPUs (AMD EPYC).", "Our DFT code, DD-RSH-CAM single point (6 atoms, 81 k-points): 14 s on 16 vCPUs (Intel Xeon).", "Our DFT code, DD-RSH-CAM's screened stand-in single point with band energies (6 atoms, 81 k-points, bands at 1 k-point): 14 s on 16 vCPUs (AMD EPYC).", "Our DFT code, r²SCAN single point (6 atoms, 144 k-points): 4 s on 4 vCPUs (AMD EPYC).", "Our DFT code, HSE06 single point with band energies (6 atoms, 81 k-points, bands at 1 k-point): 15 s on 16 vCPUs (AMD EPYC).", "Our DFT code, r²SCAN single point with band energies (6 atoms, 243 k-points, bands at 4 k-points): 5 s on 4 vCPUs (AMD EPYC).", "Our DFT code, r²SCAN DFPT Γ-point phonons, permittivity and Born charges with their ground state (6 atoms, 144 k-points, further k-points of its own for the field's response): 31 s on 4 vCPUs (AMD EPYC).", "pydefect, finite-size charge corrections, 8 runs: 2 s each on 4 vCPUs, summing to 16 s.", "Its runs, timed or not, include those on the perfect crystal, and the semilocal search for the defect's structures."]}}